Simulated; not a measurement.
{"subject": "A step of wet etching: the Si–O bond of Si(OH)₂F–OSiH₃, attacked in water by HF, with 3 further water molecules", "context": "The cluster is a free molecule that stands for one site of SiO₂, with no lattice to hold it. The etchant is met in dilute HF. Clusters and etchants are crossed systematically, so this needn't be a workable etch, and one step's rate isn't a film's etch rate.", "cluster_smiles": "O[Si:1](O)(F)[O:2][SiH3]", "etchant_smiles": "[FH:3]", "numbered_atoms": "1 is the centre, 2 leaves it, and 3 or an atom like it attacks. Protons on N, O, S and halogens are free to move, so the names are of the starting forms.", "total_charge": 0, "method": {"search": "A learned potential (OrbMol-v2), with a correction for the solvent that we fitted to DFT, searched at random for the complexes, intermediates and saddles, with protons passing directly or by way of the other molecules. It kept only paths on which the named etchant breaks the named bond, though a water may bind the centre too, and which leave the cluster's other bonds whole. So an attack by another of the molecules, on another bond or on a capping group may be faster. Most of that search ran on a quicker network that we taught to copy the potential, which then refined the lowest. All structures are closed shells, so no path by way of radicals, or of the solid's own electrons and holes, was searched.", "structures_and_vibrations": "B3LYP-D4 in PySCF, in a C-PCM continuum of water with SMD's radii (but at least 2 Å for metals), then converged the lowest candidates, followed each saddle downhill to both its ends by relaxations in short steps, and gave the vibrations, by differences of its forces. Its basis is def2-SVP on H to F, and def2-TZVP on heavier atoms without the main groups' f functions, with diffuse functions on N, chalcogens and halogens. Every structure, vibration and energy here is from DFT or beyond. ", "energies": "Final energies are single points by PySCF, in the def2-TZVPD basis with density fitting, in SMD's continuum of water at 25 °C, with SMD18's radii for Br and I and at least 2 Å for each metal. Elements past Kr have def2's scalar-relativistic core potentials, and there is no other relativity, no spin–orbit coupling and no counterpoise correction. The second continuum is C-PCM, with 1.2 times the van der Waals radii (1.32 Å for H, and at least 2.4 Å for metals) and no surface tensions. The values in a vacuum are on the same structures. There most ions with two or more negative charges don't bind their last electrons, which only the basis holds in. CCSD(T) is a composite estimate of its basis limit in a vacuum, with ωB97M-V's solvation energy added: Hartree–Fock in quadruple zeta, MP2's correlation extrapolated from triple and quadruple zeta (both by PySCF), and Psi4's DLPNO-CCSD(T) less its local MP2 in triple zeta, with its normal cut-offs, but for a tight one on pairs and looser ones on triples. The bases are jun-cc-pV(n+d)Z for H, B to F and Al to Cl, cc-pwCVnZ for the d block, and aug-cc-pwCVnZ less its highest diffuse shell for the heavier p block, with core potentials from Cu on. The d block's outer cores and the heavier p block's d shells are correlated, and other cores are frozen. On 14 small reactions of ours, the local approximation was 0.014 eV (0.6% of their mean size) from canonical CCSD(T) on average, and at most 0.04 eV (3%), and bound every complex a little too weakly.", "charges_and_bond_orders": "Charges, Wiberg's bond orders (both in intrinsic atomic orbitals) and frontier levels are ωB97M-V's in SMD. Atoms are numbered by their lines in that point's own structure, and angles are in degrees.", "free_energies": "A free energy adds to each method's energy the zero-point and thermal terms of a rigid rotor and harmonic oscillator, with Grimme's free-rotor entropy for soft modes, at 1 mol/L. Each state is the lowest arrangement that was found for it, with no symmetry number or entropy of conformers, so values are for one bond. Changes of conformer and of hydrogen bonds, the moves of protons away from an intermediate's centre or within the reactants' and products' complexes, and a metal's uptake of water are all taken to be fast.", "barriers_and_rates": "The barrier is the largest rise in free energy along the path, from the separate reactants, their complex, or any intermediate that is reached before that rise's top. B3LYP-D4, with estimated thermal terms, judges which minima off the path are so reached. But where such a minimum seemed deep enough to raise the barrier, and its way in lay within about 30 kJ/mol of that top, ωB97M-V at 25 °C settles it for all methods. Every method's barrier is along the path that is lowest by ωB97M-V, which needn't be its own lowest. Rates are Eyring's, with no tunnelling or recrossing. The continuum is that of pure water at 25 °C at every temperature, which is a rough stand-in for a hot or concentrated bath, and its own entropy is counted in the energy. Bringing molecules together costs a gas's entropy here, so a barrier from the separate reactants probably grows too fast with temperature, by roughly 15 kJ/mol in 100 K, and these rates give no reliable activation energy."}, "known_errors": "These calculations missed their check against measurements, in every method. On 31 measured rates of molecules in water, ωB97M-V's barriers are 13 kJ/mol (17%) off on average, which is over a hundredfold in rate. It orders 49 of 53 clearly different pairs of molecules' rates rightly, but its differences are about as far off as the measured ones are large. Against 19 etch rates of Si, Ge and their compounds, each taken as one site's barrier, it's 27 kJ/mol (30%) off, and orders only 16 of 21 clear pairs rightly, so it doesn't predict selectivities. Its 22 activation energies are 30 kJ/mol (51%) too low on average. No molecule tested an oxidation, fluoride's attack on Si, or any bond of Si or Ge but Si–O, and nothing tested HfO₂, ZrO₂, a low-k film or any III–V compound but AlN. For Si–O bonds, ωB97M-V's barriers are 13 kJ/mol (19%) too high on average for four methylsiloxanes with H₃O⁺ and OH⁻, but 30 (30%) too low against six etch rates of silica. In our own tests, three new searches in place of the one, with an earlier and less thorough way of following them up, moved 102 barriers by 4 kJ/mol (6%) on average, 13 of them by over 10, and by at most 26. Converging and vibrating the structures again in a triple-zeta basis on every atom moved 21 smaller cases' barriers by 1.2 kJ/mol (1.4%) on average, and by at most 4. The forces leave out the grid's response. Adding it, on a finer grid, moved 34 structures' free energies by 0.3 kJ/mol on average (0.4% of a typical barrier), and by at most 3.", "separate_reactants": {"about": "The zero of every level is the cluster alone at 1 mol/L, and the etchant together with its waters at 1 mol/L, each in the continuum.", "cluster": {"centre": "Si2", "centre's_charge": 2.03, "centre's_neighbours": [{"atoms": "Si2–O5", "group": "O(Si), which leaves", "length_ang": 1.601, "bond_order": 0.75, "charge": -1.02, "hydrogen_bonds_accepted": 0}, {"atoms": "Si2–O1", "group": "OH", "length_ang": 1.622, "bond_order": 0.77, "charge": -0.91, "hydrogen_bonds_accepted": 0, "angle_from_the_leaving_atom": 113}, {"atoms": "Si2–O3", "group": "OH", "length_ang": 1.62, "bond_order": 0.77, "charge": -0.91, "hydrogen_bonds_accepted": 0, "angle_from_the_leaving_atom": 109}, {"atoms": "Si2–F4", "group": "F", "length_ang": 1.611, "bond_order": 0.62, "charge": -0.59, "hydrogen_bonds_accepted": 0, "angle_from_the_leaving_atom": 107}], "highest_filled_eV": -11.373, "lowest_empty_eV": 0.613, "imaginary_modes_counted_as_real_per_cm": ["38i"]}, "etchant_with_its_waters": {"molecules": "HF + 3 H₂O", "highest_filled_eV": -11.694}}, "mechanism": "associative: the centre takes a new group, and the bond breaks afterwards", "lowest_path_found": [{"point": "the reactants' complex", "molecules": "Si₂H₅O₃F + HF + 3 H₂O", "free_energy_at_25_C_kJ_per_mol": {"ωB97M-V": 17.5, "PBE0-D3(BJ)": 11.5, "r²SCAN-D4": 10.1, "LC-ωPBE-D3(BJ)": 17.1, "CCSD(T)": 21.4, "ωB97M-V in C-PCM": 21.9}, "energy_without_thermal_terms_by_ωB97M-V_kJ_per_mol": -39.3, "centre": "Si2", "centre's_charge": 2.0, "centre's_neighbours": [{"atoms": "Si2–O5", "group": "O(Si), which leaves", "length_ang": 1.609, "bond_order": 0.74, "charge": -1.02, "hydrogen_bonds_accepted": 0}, {"atoms": "Si2–O1", "group": "OH", "length_ang": 1.624, "bond_order": 0.76, "charge": -0.91, "hydrogen_bonds_accepted": 1, "angle_from_the_leaving_atom": 108}, {"atoms": "Si2–O3", "group": "OH", "length_ang": 1.616, "bond_order": 0.8, "charge": -0.93, "hydrogen_bonds_accepted": 0, "angle_from_the_leaving_atom": 115}, {"atoms": "Si2–F4", "group": "F", "length_ang": 1.608, "bond_order": 0.62, "charge": -0.59, "hydrogen_bonds_accepted": 0, "angle_from_the_leaving_atom": 106}]}, {"point": "saddle 1", "what": "Between the two ends of its descents, Si2–F7 forms, H16 moves from F7 to O9 and H20 moves from O9 to O10.", "unstable_mode_per_cm": "191i", "that_mode_mostly_changes": ["Si2–F7", "F7–H16"], "free_energy_at_25_C_kJ_per_mol": {"ωB97M-V": 40.9, "PBE0-D3(BJ)": 42.5, "r²SCAN-D4": 34.1, "LC-ωPBE-D3(BJ)": 42.9, "CCSD(T)": 52.0, "ωB97M-V in C-PCM": 51.6}, "energy_without_thermal_terms_by_ωB97M-V_kJ_per_mol": -21.5, "centre": "Si2", "centre's_charge": 1.97, "centre's_neighbours": [{"atoms": "Si2–O5", "group": "O(Si), which leaves", "length_ang": 1.626, "bond_order": 0.72, "charge": -1.02, "hydrogen_bonds_accepted": 0}, {"atoms": "Si2–O1", "group": "OH", "length_ang": 1.638, "bond_order": 0.76, "charge": -0.91, "hydrogen_bonds_accepted": 0, "angle_from_the_leaving_atom": 118}, {"atoms": "Si2–O3", "group": "OH", "length_ang": 1.65, "bond_order": 0.72, "charge": -0.88, "hydrogen_bonds_accepted": 1, "angle_from_the_leaving_atom": 117}, {"atoms": "Si2–F4", "group": "F", "length_ang": 1.635, "bond_order": 0.57, "charge": -0.62, "hydrogen_bonds_accepted": 0, "angle_from_the_leaving_atom": 99}, {"atoms": "Si2–F7", "group": "F", "length_ang": 2.235, "bond_order": 0.19, "charge": -0.63, "hydrogen_bonds_accepted": 1, "angle_from_the_leaving_atom": 84}], "other_changing_bonds": [{"atoms": "F7–H16", "length_ang": 1.299, "bond_order": 0.28}, {"atoms": "O9–H16", "length_ang": 1.086, "bond_order": 0.55}, {"atoms": "O9–H20", "length_ang": 1.048, "bond_order": 0.61}, {"atoms": "O10–H20", "length_ang": 1.473, "bond_order": 0.22}]}, {"point": "intermediate 1", "what": "an adduct", "molecules": "Si₂H₅O₃F₂⁻ + H₃O⁺ + 2 H₂O", "free_energy_at_25_C_kJ_per_mol": {"ωB97M-V": 26.8, "PBE0-D3(BJ)": 28.2, "r²SCAN-D4": 18.5, "LC-ωPBE-D3(BJ)": 30.8, "CCSD(T)": 34.1, "ωB97M-V in C-PCM": 36.7}, "energy_without_thermal_terms_by_ωB97M-V_kJ_per_mol": -48.5, "centre": "Si2", "centre's_charge": 1.95, "centre's_neighbours": [{"atoms": "Si2–O5", "group": "O(Si), which leaves", "length_ang": 1.659, "bond_order": 0.68, "charge": -1.02, "hydrogen_bonds_accepted": 0}, {"atoms": "Si2–O1", "group": "OH", "length_ang": 1.681, "bond_order": 0.68, "charge": -0.88, "hydrogen_bonds_accepted": 1, "angle_from_the_leaving_atom": 120}, {"atoms": "Si2–O3", "group": "OH", "length_ang": 1.682, "bond_order": 0.68, "charge": -0.88, "hydrogen_bonds_accepted": 1, "angle_from_the_leaving_atom": 120}, {"atoms": "Si2–F4", "group": "F", "length_ang": 1.73, "bond_order": 0.46, "charge": -0.61, "hydrogen_bonds_accepted": 1, "angle_from_the_leaving_atom": 90}, {"atoms": "Si2–F7", "group": "F", "length_ang": 1.73, "bond_order": 0.48, "charge": -0.65, "hydrogen_bonds_accepted": 0, "angle_from_the_leaving_atom": 92}]}, {"point": "saddle 2", "what": "Between the two ends of its descents, H22 moves from O10 to O5.", "unstable_mode_per_cm": "519i", "that_mode_mostly_changes": ["O10–H22", "O5–H22"], "free_energy_at_25_C_kJ_per_mol": {"ωB97M-V": 33.0, "PBE0-D3(BJ)": 32.6, "r²SCAN-D4": 25.1, "LC-ωPBE-D3(BJ)": 32.6, "CCSD(T)": 40.5, "ωB97M-V in C-PCM": 36.0}, "energy_without_thermal_terms_by_ωB97M-V_kJ_per_mol": -28.9, "note": "By ωB97M-V, with the thermal terms, it lies under a neighbouring minimum, and so is no barrier from that side.", "centre": "Si2", "centre's_charge": 1.97, "centre's_neighbours": [{"atoms": "Si2–O5", "group": "OH(Si), which leaves", "length_ang": 1.822, "bond_order": 0.45, "charge": -0.91, "hydrogen_bonds_accepted": 0}, {"atoms": "Si2–O1", "group": "OH", "length_ang": 1.659, "bond_order": 0.71, "charge": -0.9, "hydrogen_bonds_accepted": 0, "angle_from_the_leaving_atom": 87}, {"atoms": "Si2–O3", "group": "OH", "length_ang": 1.669, "bond_order": 0.69, "charge": -0.88, "hydrogen_bonds_accepted": 1, "angle_from_the_leaving_atom": 88}, {"atoms": "Si2–F4", "group": "F", "length_ang": 1.698, "bond_order": 0.53, "charge": -0.64, "hydrogen_bonds_accepted": 0, "angle_from_the_leaving_atom": 179}, {"atoms": "Si2–F7", "group": "F", "length_ang": 1.637, "bond_order": 0.59, "charge": -0.6, "hydrogen_bonds_accepted": 0, "angle_from_the_leaving_atom": 88}], "other_changing_bonds": [{"atoms": "O5–H22", "length_ang": 1.191, "bond_order": 0.42}, {"atoms": "O10–H22", "length_ang": 1.225, "bond_order": 0.4}]}, {"point": "intermediate 2", "what": "an adduct", "molecules": "Si₂H₆O₃F₂ + 3 H₂O", "free_energy_at_25_C_kJ_per_mol": {"ωB97M-V": 33.8, "PBE0-D3(BJ)": 36.5, "r²SCAN-D4": 30.8, "LC-ωPBE-D3(BJ)": 35.5, "CCSD(T)": 38.9, "ωB97M-V in C-PCM": 34.4}, "energy_without_thermal_terms_by_ωB97M-V_kJ_per_mol": -32.8, "centre": "Si2", "centre's_charge": 1.98, "centre's_neighbours": [{"atoms": "Si2–O5", "group": "OH(Si), which leaves", "length_ang": 1.866, "bond_order": 0.4, "charge": -0.86, "hydrogen_bonds_accepted": 0}, {"atoms": "Si2–O1", "group": "OH", "length_ang": 1.653, "bond_order": 0.72, "charge": -0.9, "hydrogen_bonds_accepted": 0, "angle_from_the_leaving_atom": 85}, {"atoms": "Si2–O3", "group": "OH", "length_ang": 1.662, "bond_order": 0.7, "charge": -0.88, "hydrogen_bonds_accepted": 1, "angle_from_the_leaving_atom": 87}, {"atoms": "Si2–F4", "group": "F", "length_ang": 1.684, "bond_order": 0.54, "charge": -0.63, "hydrogen_bonds_accepted": 0, "angle_from_the_leaving_atom": 179}, {"atoms": "Si2–F7", "group": "F", "length_ang": 1.63, "bond_order": 0.6, "charge": -0.6, "hydrogen_bonds_accepted": 0, "angle_from_the_leaving_atom": 87}]}, {"point": "saddle 3", "what": "Between the two ends of its descents, Si2–O5 breaks.", "unstable_mode_per_cm": "146i", "that_mode_mostly_changes": ["Si2–O5"], "free_energy_at_25_C_kJ_per_mol": {"ωB97M-V": 38.6, "PBE0-D3(BJ)": 45.0, "r²SCAN-D4": 37.7, "LC-ωPBE-D3(BJ)": 47.3, "CCSD(T)": 42.5, "ωB97M-V in C-PCM": 40.9}, "energy_without_thermal_terms_by_ωB97M-V_kJ_per_mol": -28.5, "centre": "Si2", "centre's_charge": 2.0, "centre's_neighbours": [{"atoms": "Si2–O5", "group": "OH(Si), which leaves", "length_ang": 2.235, "bond_order": 0.22, "charge": -0.86, "hydrogen_bonds_accepted": 0}, {"atoms": "Si2–O1", "group": "OH", "length_ang": 1.611, "bond_order": 0.82, "charge": -0.93, "hydrogen_bonds_accepted": 0, "angle_from_the_leaving_atom": 87}, {"atoms": "Si2–O3", "group": "OH", "length_ang": 1.647, "bond_order": 0.72, "charge": -0.89, "hydrogen_bonds_accepted": 1, "angle_from_the_leaving_atom": 81}, {"atoms": "Si2–F4", "group": "F", "length_ang": 1.617, "bond_order": 0.6, "charge": -0.58, "hydrogen_bonds_accepted": 0, "angle_from_the_leaving_atom": 79}, {"atoms": "Si2–F7", "group": "F", "length_ang": 1.642, "bond_order": 0.58, "charge": -0.61, "hydrogen_bonds_accepted": 0, "angle_from_the_leaving_atom": 174}]}, {"point": "the products' complex", "molecules": "SiH₂O₂F₂ + SiH₄O + 3 H₂O", "free_energy_at_25_C_kJ_per_mol": {"ωB97M-V": 14.5, "PBE0-D3(BJ)": 12.0, "r²SCAN-D4": 8.8, "LC-ωPBE-D3(BJ)": 19.7, "CCSD(T)": 14.2, "ωB97M-V in C-PCM": 15.4}, "energy_without_thermal_terms_by_ωB97M-V_kJ_per_mol": -46.7, "centre": "Si2", "centre's_charge": 2.05, "centre's_neighbours": [{"atoms": "Si2–O5", "group": "OH(Si), which leaves", "length_ang": 3.779, "bond_order": 0, "charge": -0.9, "hydrogen_bonds_accepted": 1}, {"atoms": "Si2–O1", "group": "OH", "length_ang": 1.603, "bond_order": 0.82, "charge": -0.94, "hydrogen_bonds_accepted": 0}, {"atoms": "Si2–O3", "group": "OH", "length_ang": 1.603, "bond_order": 0.82, "charge": -0.94, "hydrogen_bonds_accepted": 0}, {"atoms": "Si2–F4", "group": "F", "length_ang": 1.6, "bond_order": 0.63, "charge": -0.58, "hydrogen_bonds_accepted": 0}, {"atoms": "Si2–F7", "group": "F", "length_ang": 1.608, "bond_order": 0.62, "charge": -0.58, "hydrogen_bonds_accepted": 0}], "imaginary_modes_counted_as_real_per_cm": ["14i"]}], "barrier": {"at_25_C_kJ_per_mol": {"ωB97M-V": 40.9, "PBE0-D3(BJ)": 45.0, "r²SCAN-D4": 37.7, "LC-ωPBE-D3(BJ)": 47.3, "CCSD(T)": 52.0, "ωB97M-V in C-PCM": 51.6}, "range_over_the_methods_kJ_per_mol": 14.3, "that_range_as_percent_of_ωB97M-V's_barrier": 35, "by_ωB97M-V_it_runs": "from the separate reactants to saddle 1", "its_parts_by_ωB97M-V_kJ_per_mol": {"energy_in_a_vacuum": 16.9, "the_continuum": -38.3, "zero_point_energy": 8.4, "thermal_enthalpy": -2.6, "minus_T_times_entropy": 56.6}, "the_same_rise_by_the_structures'_B3LYP-D4_kJ_per_mol": 45.3}, "rates": [{"celsius": 25, "barrier_by_ωB97M-V_kJ_per_mol": 40.9, "log10_of_the_rate_per_second_with_1_mol_per_L_of_etchant": {"ωB97M-V": 5.6, "PBE0-D3(BJ)": 4.9, "r²SCAN-D4": 6.2, "LC-ωPBE-D3(BJ)": 4.5, "CCSD(T)": 3.7, "ωB97M-V in C-PCM": 3.7}, "log10_of_the_dilute_rate_constant_from_the_separate_reactants_by_ωB97M-V_L_per_mol_s": 5.6}, {"celsius": 80, "barrier_by_ωB97M-V_kJ_per_mol": 51.7, "log10_of_the_rate_per_second_with_1_mol_per_L_of_etchant": {"ωB97M-V": 5.2, "PBE0-D3(BJ)": 4.7, "r²SCAN-D4": 5.8, "LC-ωPBE-D3(BJ)": 4.4, "CCSD(T)": 3.6, "ωB97M-V in C-PCM": 3.6}}], "net_reaction": {"about": "That bond's reaction with the neutral reagent, between separate molecules in the continuum with no explicit water, each at 1 mol/L but for water, which is pure. Against eight measured equilibria, ωB97M-V's net reactions are 28 kJ/mol (109%) too favourable for the four in which HF replaces a borate's OH, and 6 (47%) off on average for the rest. Against the NBS tables (Wagman et al., J. Phys. Chem. Ref. Data 11, Suppl. 2, 1982), ωB97M-V in SMD hydrates a lone HF 14 kJ/mol (43%) too weakly, and a water 4 kJ/mol (16%) too strongly, which by itself makes the side with HF too high.", "smiles": "F + O[Si](O)(F)O[SiH3] >> O[SiH3] + O[Si](O)(F)F", "free_energy_at_25_C_kJ_per_mol": {"ωB97M-V": -25.3, "PBE0-D3(BJ)": -23.9, "r²SCAN-D4": -28.9, "LC-ωPBE-D3(BJ)": -22.0, "CCSD(T)": -24.2, "ωB97M-V in C-PCM": -21.9}, "energy_without_thermal_terms_by_ωB97M-V_kJ_per_mol": -19.7}, "starts_in_the_search": 9679, "series": ["Si–OSiH₃, with OH or F on the centre, in which what changes is the number of F groups on the centre", "Si(OH)₂F–OSiH₃ with each etchant"], "structures_ang": {"the separate cluster": ["O -0.941 -0.602 2.108", "Si -0.196 0.343 1.020", "O 1.367 0.497 1.417", "F -0.907 1.789 1.046", "O -0.298 -0.211 -0.478", "Si 0.208 -0.415 -2.037", "H -1.900 -0.738 2.070", "H 1.624 0.772 2.311", "H -0.472 0.583 -2.893", "H -0.159 -1.785 -2.459", "H 1.676 -0.231 -2.105"], "the reactants' complex": ["O 0.646 -1.213 0.590", "Si -0.940 -1.158 0.939", "O -1.424 0.229 1.611", "F -1.276 -2.275 2.046", "O -1.748 -1.583 -0.385", "Si -2.509 -1.268 -1.813", "F -0.759 2.470 0.406", "O 1.501 2.061 -0.154", "O 1.453 -0.036 -1.845", "O 2.323 0.437 1.912", "H 1.150 -0.622 -1.118", "H -1.214 1.092 1.170", "H -1.510 -0.809 -2.808", "H -3.532 -0.217 -1.607", "H -3.147 -2.521 -2.272", "H 3.258 0.182 1.973", "H 0.281 2.301 0.139", "H 1.882 1.588 0.625", "H 0.725 -0.034 -2.486", "H 1.494 1.370 -0.875", "H 2.065 0.687 2.814", "H 1.281 -0.680 1.138"], "saddle 1": ["O 0.066 2.639 1.961", "Si 0.745 1.338 1.235", "O 0.538 -0.165 1.883", "F 2.274 1.557 1.769", "O 1.010 1.409 -0.368", "Si 0.239 1.730 -1.791", "F -1.380 1.031 0.614", "O 1.834 -2.138 0.393", "O -2.184 -1.021 -0.300", "O -0.257 -2.303 -1.298", "H -0.887 2.722 1.804", "H -0.363 -0.517 1.835", "H 1.297 2.026 -2.786", "H -0.649 2.908 -1.658", "H -0.538 0.558 -2.252", "H -1.828 -0.086 0.123", "H 2.010 -2.946 0.900", "H 1.467 -1.498 1.042", "H -2.574 -1.556 0.412", "H -1.376 -1.555 -0.699", "H 0.014 -1.861 -2.119", "H 0.541 -2.272 -0.701"], "intermediate 1": ["O 0.631 0.942 1.098", "Si 0.857 -0.033 -0.252", "O -0.188 0.068 -1.566", "F -0.221 -1.186 0.456", "O 2.065 -1.171 -0.249", "Si 3.640 -1.188 -0.731", "F 1.900 1.151 -0.961", "O -2.674 -0.569 1.015", "O -1.785 1.454 2.245", "O -2.896 0.245 -1.371", "H 1.142 1.764 1.062", "H 0.123 0.677 -2.253", "H 3.764 -0.932 -2.187", "H 4.166 -2.543 -0.436", "H 4.447 -0.189 0.012", "H -2.907 -0.233 0.059", "H -2.439 0.275 1.578", "H -1.778 -0.987 0.877", "H -1.741 1.358 3.210", "H -1.922 0.164 -1.550", "H -3.328 -0.384 -1.970", "H -0.858 1.317 1.916"], "saddle 2": ["O 1.409 -0.124 2.529", "Si -0.030 0.466 1.951", "O -1.202 -0.488 1.242", "F -0.778 0.391 3.474", "O 0.780 0.589 0.324", "Si 2.210 -0.129 -0.181", "F -0.285 2.081 1.886", "O -1.266 -0.105 -2.902", "O -1.119 -2.030 -1.014", "O -0.424 1.810 -1.377", "H 1.413 -0.379 3.463", "H -1.902 -0.780 1.845", "H 3.382 0.504 0.459", "H 2.183 -1.583 0.083", "H 2.253 0.114 -1.642", "H -0.821 1.112 -2.004", "H -1.230 -0.868 -2.263", "H -2.191 -0.047 -3.185", "H -0.294 -2.540 -1.021", "H -1.092 -1.499 -0.181", "H -1.168 2.301 -0.990", "H 0.172 1.204 -0.496"], "intermediate 2": ["O 1.404 -0.210 2.476", "Si -0.033 0.462 2.010", "O -1.251 -0.397 1.273", "F -0.725 0.360 3.542", "O 0.764 0.604 0.329", "Si 2.207 -0.104 -0.207", "F -0.196 2.084 1.985", "O -1.178 -0.175 -2.971", "O -1.133 -2.003 -0.960", "O -0.500 1.862 -1.405", "H 1.460 -0.509 3.395", "H -1.963 -0.680 1.866", "H 3.366 0.515 0.464", "H 2.161 -1.562 0.010", "H 2.233 0.200 -1.655", "H -0.834 1.160 -2.038", "H -1.180 -0.894 -2.286", "H -2.072 -0.174 -3.345", "H -0.319 -2.526 -0.917", "H -1.130 -1.449 -0.144", "H -1.289 2.283 -1.030", "H 0.208 1.155 -0.394"], "saddle 3": ["O 0.615 -0.642 1.837", "Si 0.118 -1.801 0.832", "O -1.371 -1.748 0.130", "F 1.252 -2.615 0.017", "O 0.576 -0.371 -0.824", "Si 1.938 -0.409 -1.794", "F -0.169 -2.974 1.944", "O -0.752 1.902 -0.650", "O 1.278 1.877 1.220", "O -2.937 0.599 0.202", "H 0.048 0.483 -0.821", "H -1.993 -2.417 0.461", "H 1.853 -1.561 -2.718", "H 3.152 -0.520 -0.956", "H 1.963 0.860 -2.560", "H -3.177 0.767 1.126", "H -0.905 2.413 -1.459", "H -1.638 1.568 -0.346", "H 1.159 2.448 1.994", "H 0.553 2.118 0.602", "H -2.444 -0.251 0.218", "H 0.879 0.273 1.546"], "the products' complex": ["O 0.011 -1.316 -2.010", "Si 1.465 -1.470 -1.353", "O 1.559 -1.913 0.185", "F 2.241 -2.580 -2.205", "O -0.141 1.569 0.216", "Si 0.592 2.715 -0.731", "F 2.317 -0.127 -1.592", "O -1.870 -1.549 1.764", "O 0.589 -0.293 2.017", "O -1.937 -0.242 -0.584", "H -0.760 -0.931 -1.502", "H 1.232 -1.316 0.922", "H 1.994 2.829 -0.269", "H 0.542 2.323 -2.160", "H -0.081 4.029 -0.571", "H 0.413 0.519 1.476", "H -2.520 -1.274 2.428", "H -1.022 -1.134 2.043", "H -0.891 1.025 -0.142", "H 1.142 -0.021 2.765", "H -2.058 -0.749 0.265", "H -2.818 -0.095 -0.961"]}, "run_times": ["search by a learned potential (OrbMol-v2) plus a model of solvation, 3 runs (11 to 22 atoms): 97 to 1,626 s each on 16 vCPUs (AMD EPYC).", "convergence of saddles, with the descents to their ends, by B3LYP-D4 in C-PCM water, in PySCF, 4 runs (22 atoms): 350 to 3,377 s each on 8 vCPUs (AMD EPYC, Intel Xeon).", "relaxation of the lowest candidates by B3LYP-D4 in C-PCM water, in PySCF, 4 runs (22 atoms): 299 to 1,793 s each on 8 vCPUs (AMD EPYC, Intel Xeon).", "vibrations by B3LYP-D4 in C-PCM water, in PySCF, 7 runs (22 atoms): 378 to 509 s each on 16 vCPUs (AMD EPYC, Intel Xeon).", "relaxation of the lowest candidates by B3LYP-D4 in C-PCM water, in PySCF, 5 runs (2 to 11 atoms): 12 to 236 s each on 4 vCPUs (AMD EPYC).", "vibrations by B3LYP-D4 in C-PCM water, in PySCF, 5 runs (2 to 11 atoms): 7 to 245 s each on 4 vCPUs (AMD EPYC).", "search by a learned potential (OrbMol-v2) plus a model of solvation, 3 runs (2 to 7 atoms): 11 to 118 s each on 4 vCPUs (AMD EPYC).", "def2-TZVPD single points in PySCF, in four functionals in SMD water, and in ωB97M-V also in C-PCM and a vacuum, 12 runs (2 to 22 atoms): 11 to 878 s each on 4 vCPUs (AMD EPYC)."]}